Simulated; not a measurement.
{"formula": "Zr2ON2", "space_group": "C2", "property": "band gap", "method": {"name": "HSE06, without phonons or spin–orbit coupling, but for the values that name the coupling", "program": "dft", "known_error": "In our tests on 150 semiconductors to which it gave 1 to 4 eV, HSE06 missed the measured gap by 0.3 eV on average, and was up to about 1 eV too narrow in ionic ones."}, "notes": ["HSE06's band edges were sought on its k-mesh, at points where the ground state's bands lie at or near their edges, and where its own levels pointed to a narrower gap. So a place that symmetry doesn't fix is usually taken from those bands, and is only rough.", "Coordinates of k are in the reciprocal axes of the conventional cell."], "structure": {"cell": {"a": 9.627, "b": 5.474, "c": 10.334, "beta": 108.71}, "sites": [["Zr", "4c", 0.0571, 0, 0.1624], ["Zr", "4c", 0.0611, 0.4871, 0.6619], ["Zr", "4c", 0.2012, 0.9952, 0.5881], ["Zr", "4c", 0.2087, 0.4946, 0.0866], ["O", "2a", 0, 0.3115, 0], ["O", "2b", 0, 0.8209, 0.5], ["O", "4c", 0.0972, 0.6625, 0.2589], ["N", "4c", 0.1042, 0.1571, 0.7572], ["N", "4c", 0.1472, 0.8565, 0.0024], ["N", "4c", 0.1507, 0.3634, 0.5054], ["N", "4c", 0.2466, 0.2136, 0.2507]], "relaxed_in": "r²SCAN", "starting_structure": "a calculated one from the Materials Project"}, "values": {"band_gap_eV": 3.13, "gap_type": "direct", "valence_top_at": "near k = (0, 0.56, 0)", "conduction_bottom_at": "near k = (0, 0.56, 0)", "least_direct_gap_eV": 3.13, "band_gap_with_spin_orbit_eV": 3.13}, "ground_state": {"method": "r²SCAN", "program": "dft", "energy_above_hull_meV_per_atom": 87, "band_gap_eV": 2.39, "magnetic_order": "none"}, "notes_on_the_results": {"notes": ["Spin–orbit coupling doesn't change the gap in r²SCAN on this structure, and so is taken not to change HSE06's.", "The remaining notes are on the crystal's structure and ground state.", "The crystal lies 87 meV per atom above another structure of this formula, one from the Materials Project in space group P1."]}, "run_times": {"this_property": ["HSE06 single point with band energies (20 atoms, 50 k-points, bands at 8 k-points): 63 s on 16 vCPUs (Intel Xeon).", "r²SCAN+SOC single point with band energies (20 atoms, 50 k-points, with a search for the band edges over many further k-points): 1.9 min on 16 vCPUs (Intel Xeon).", "Together these used 47 vCPU-minutes.", "Of these, the runs added for a study of the band edges with spin–orbit coupling (methods run: r²SCAN+SOC) used 30 vCPU-minutes.", "A calculation may also rest on runs that weren't added for it."]}}